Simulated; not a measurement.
{"formula": "VCrFeAl", "space_group": "F-43m", "property": "optical response and colour of a metal", "method": {"name": "r²SCAN", "program": "dft", "known_error": "In our tests on 21 metals, its reflectance near 633 nm missed the measured one by 4 percentage points in the median, but by 19 to 28 in copper, TiN and AuAl₂, and in an earlier test by 38 in VN."}, "notes": ["The spectrum is that of independent particles, without local fields or spin–orbit coupling. The free electrons' damping isn't calculated, but taken as 0.1 eV. The transitions between bands are smeared by 0.1 eV, and their lifetimes, which would smooth peaks and dips, are left out.", "A reflectance is a flat surface's at normal incidence, and the colour is that of its mirror reflection in daylight. They and ε are means over polarisations. The film is free-standing and has that mean ε, and the sunlight is AM1.5G. The sphere is far smaller than the wavelength, and a value for a range is a mean over photon energy. The dip is the lowest clear local minimum from 390 to 750 nm, and its place is only rough.", "These are the figures of the magnetic order that is given, and can change much with that order. The plasma energy and colour can be far off if the moments are false.", "The lowest plasmon is taken as the first energy at which ε₁ rises through zero with an ε₂ under 2, or under 5 if that zero is sharp. The strongest peak of energy loss can lie far higher. Over 8 eV ε₁ often grazes zero, so the plasmon can be many eV wide, and another zero could have counted. Its energy hasn't been tested against measurement.", "The remaining notes are on the crystal's structure and ground state.", "r²SCAN puts the magnetic metals Cr, Fe and Co too low in energy beside many of their compounds, so one that has been made can seem unstable, most of all where that element is among its competing phases.", "r²SCAN can give a metal moments that are too large, or that the real one lacks, and can choose the wrong order."], "structure": {"cell": {"a": 5.84}, "sites": [["V", "4a", 0, 0, 0], ["Cr", "4c", 0.25, 0.25, 0.25], ["Fe", "4d", 0.75, 0.75, 0.75], ["Al", "4b", 0.5, 0.5, 0.5]], "relaxed_in": "r²SCAN", "starting_structure": "a calculated one from the Open Quantum Materials Database"}, "values": {"unscreened_plasma_energy_of_free_electrons_eV": 2.69, "lowest_plasmon_eV": 17.26, "interband_onset_eV": null, "reflectance_percent": {"450 nm": 54, "550 nm": 56, "633 nm": 53, "650 nm": 52}, "permittivity_at_633_nm": {"ε1": 15, "ε2": 26}, "dip_in_reflectance": {"wavelength_nm": 480, "reflectance_percent": 52}, "interband_ε2": {"0.5 eV": 28, "0.75 eV": 19, "1 eV": 20, "1.25 eV": 25, "1.5 eV": 27, "2 eV": 27, "3 eV": 21, "5 eV": 8.0}, "colour_CIELAB": {"L*": 79, "a*": -1, "b*": 1, "C*": 2}, "sunlight_absorbed_by_an_opaque_piece_percent": 46, "daylight_through_a_10_nm_film_percent": 15, "absorption_of_a_small_sphere_in_water_um2_per_um3": {"400 to 700 nm": 9.1, "700 to 1350 nm": 3.1}, "mean_interband_ε2_from_800_to_2500_nm": 23}, "ground_state": {"method": "r²SCAN", "program": "dft", "energy_above_hull_meV_per_atom": 58, "magnetic_order": "ferrimagnetic"}, "notes_on_the_results": {"notes": ["The mean ε₁ first rises through zero at 0.56 eV, but with an ε₂ of 27 that is too damped to count as a plasmon. The lowest zero that is sharp, or has little loss, is the plasmon at 17.26 eV.", "Up to 8 eV, the mean ε₂ of the transitions between bands has a local peak of 30 at 2.2 eV. It is already over 1 at 0.3 eV, the lowest energy that is looked at, so no onset is given. A clear window, in which it stays under 1 just above the plasmon, is looked for only where the plasmon lies under 5 eV.", "The absorption of a small sphere of it in water has no strong, clear peak between 0.5 and 5 eV, but rises to 65 μm² per μm³ by 5 eV. The sphere's plasmon needs ε₁ near −3.5 and a small ε₂."]}, "run_times": {"this_property": ["r²SCAN single point with independent-particle optics (4 atoms, 16×16×16 k-mesh, 56 bands, k·p interpolation between the k-points, spin-polarised): 73 s on 4 vCPUs (AMD EPYC)."]}}